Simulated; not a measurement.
{"formula": "YMnRuSi2", "space_group": "I-4m2", "property": "surface energy and work function", "of": {"face": "(0 0 1)", "terminations": ["Y, with Si at 1.23 Å beneath it as cut", "Si, with MnRu at 1.34 Å beneath it as cut"]}, "method": {"name": "r²SCAN on a slab", "program": "dft", "known_error": "In our r²SCAN tests on four faces of Fe and Ni, work functions were 0.25 to 1.0 eV too low, and Fe's mean surface energy matched measurement; other magnets' are untested."}, "notes": ["The slab was started in the crystal's magnetic order, and no other was tried at the face.", "The surface stress is rough: in our test on one face of a metal, it went from 0.8 to 1.9 N/m with the mesh and the thickness.", "The moments are sizes, for each element's outermost atoms, however deep those lie. Each is within a sphere whose radius is about 0.4 of its atom's shortest bond, so a change in that bond at the face changes the value by that alone.", "The cut breaks 25.3 Y–Si (3.07 Å), 12.6 Y–Mn (3.25 Å), 12.6 Y–Ru (3.25 Å) and 6.3 Si–Si (2.46 Å) bonds per nm², for the two new faces together.", "The slab's two sides differ, so its energy and stress are their means, and any pair of numbers is in the order of the terminations.", "The slab is bare and stoichiometric. A learned potential (PET-OMat) chose its cut and starting positions, from which r²SCAN relaxed it, with its middle held. A reconstruction may have been missed, and no other thickness was tried.", "The remaining notes are on the crystal's structure and ground state.", "r²SCAN can give a metal moments that are too large, or that the real one lacks, and can choose the wrong order."], "structure": {"cell": {"a": 3.979, "c": 10.292}, "sites": [["Y", "2a", 0, 0, 0], ["Mn", "2c", 0, 0.5, 0.25], ["Ru", "2d", 0, 0.5, 0.75], ["Si", "4e", 0, 0, 0.3806]], "relaxed_in": "r²SCAN", "starting_structure": "a calculated one from the Open Quantum Materials Database", "slab": {"atoms": 10, "thickness_A": 10.3, "surface_cell": {"a": 3.98, "b": 3.98, "gamma": 90.0}}}, "values": {"mean_surface_energy_J_per_m2": 1.88, "work_function_eV": [2.93, 4.84], "mean_tensile_surface_stress_averaged_over_directions_N_per_m": 0.1, "outer_atoms_move_out_from_slab_middle_A": [{"Y": -0.28}, {"Si": -0.12}], "moment_within_spheres_of_topmost_atoms_μB": [{"Mn": 3.01}, {"Mn": 3.01}], "their_moment_within_spheres_in_the_crystal_μB": [{"Mn": 2.99}, {"Mn": 2.99}]}, "ground_state": {"method": "r²SCAN", "program": "dft", "energy_above_hull_meV_per_atom": 0, "magnetic_order": "ferromagnetic"}, "notes_on_the_results": {"notes": ["Another cut of this face gives 1.97 J/m², as the mean of its two sides.", "Another cut of this face gives 2.0 J/m²."]}, "run_times": {"this_property": ["The learned potential PET-OMat, first guess at the structure, which DFT may not use (5 atoms): 11 s on 4 vCPUs (AMD EPYC).", "The learned potential PET-OMat, screening and relaxations of candidate slabs, 3 runs (at most 96 atoms): from 38 s (1 face) to 3.0 min (13 faces) on 16 vCPUs (AMD EPYC), summing to 4.5 min.", "r²SCAN relaxation in a fixed cell, 7 runs (spin-polarised, cell with vacuum): from 26 s (10 atoms, 100 k-points, 4 steps) to 6.8 min (40 atoms, 25 k-points, 6 steps) on 16 vCPUs, summing to 15 min.", "r²SCAN single point, 12 runs (spin-polarised): from 40 s (10 atoms, 196 k-points, cell with vacuum) to 6.5 min (40 atoms, 49 k-points, cell with vacuum) on 16 vCPUs, summing to 23 min.", "r²SCAN single point, 2 runs (5 atoms, spin-polarised): 1.8 min (2,548 k-points) and 4.1 min (2,450 k-points) on 4 vCPUs (Intel Xeon).", "Together these used 12 vCPU-hours.", "These runs were for 7 cuts of its faces together."]}}